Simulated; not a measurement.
{"formula": "CuMgP2O7", "space_group": "C2", "property": "magnetic ground state among collinear orders", "method": {"name": "r²SCAN+U (U = 3 eV on Cu)", "program": "dft", "known_error": "It can choose the wrong order, or give one to a crystal that really has none, and on three antiferromagnets of divalent Cu in our tests, r²SCAN with a U made the strongest coupling 1.3 to 1.9 times the measured one. Its competing phases and elements may have used any of our builds. Put on one zero, their energies agreed within 0.13 meV per atom in nine of ten, but about one magnetic run in fifty ended in another state."}, "notes": ["The moments are spins alone, and a site's is that within a sphere whose radius is about 0.4 of its atom's shortest bond.", "A label such as O2 counts that element's sites, in the structure's order.", "In our tests on ten oxides and oxychlorides of divalent Cu, the gap in r²SCAN with a U missed measured ones by 0.4 eV on average, and was from 1.0 too narrow to 0.4 too wide."], "caution": "Some of these results are doubtful; see the notes after them.", "values": {"magnetic_order": "antiferromagnetic", "kind_of_order_is_decided_in_this_method": true, "net_moment_μB_per_formula_unit": 0.0, "site_moments_μB": {"Cu": [0.77, -0.77], "O2": [0.04, -0.04], "O4": [0.04, -0.04]}, "list_of_orders": [{"order": "the ground state's order (spins opposed in all of the Cu–Cu pairs at 4.53 Å and none at 5.26 Å)", "energy_meV_per_magnetic_atom": -3.1}, {"order": "spins opposed in none of the Cu–Cu pairs at 4.53 Å and all at 5.26 Å", "energy_meV_per_magnetic_atom": -3.1}, {"order": "spins opposed in none of the Cu–Cu pairs at 4.53 Å and half at 5.26 Å", "energy_meV_per_magnetic_atom": -1.6}, {"order": "spins opposed in all of the Cu–Cu pairs at 4.53 Å and half at 5.26 Å", "energy_meV_per_magnetic_atom": -1.6}, {"order": "parallel spins", "energy_meV_per_magnetic_atom": 0}]}, "structure": {"cell": {"a": 6.589, "b": 8.199, "c": 4.535, "beta": 106.22}, "sites": [["Cu", "2a", 0, 0, 0], ["Mg", "2a", 0, 0.3759, 0], ["P", "4c", 0.2093, 0.6977, 0.4078], ["O", "2b", 0, 0.7373, 0.5], ["O", "4c", 0.1198, 0.1883, 0.2837], ["O", "4c", 0.1947, 0.5405, 0.2355], ["O", "4c", 0.2305, 0.8465, 0.2124]], "relaxed_in": "r²SCAN+U (U = 3 eV on Cu)", "starting_structure": "a calculated one from the Open Quantum Materials Database"}, "ground_state": {"method": "r²SCAN+U", "program": "dft", "energy_above_hull_meV_per_atom": 21}, "notes_on_the_results": {"notes": ["By their coarse meshes of k-points, the list's energies can be several meV off.", "The crystal lies 21 meV per atom above another structure of this formula, one from the Materials Project in space group P-1.", "Spins are opposed in all of the Cu–Cu pairs at 4.53 Å and in none at 5.26 Å. The spins form alternating (001) layers, 4.4 Å apart.", "This is the lowest state found from seven collinear starts. The list's distances and energies, per Cu, are from rougher runs with fewer k-points, on the structure relaxed from parallel spins. With the full k-points, and relaxed only where that promised a gain, this state lies 3.1 meV per Cu below parallel spins. Relaxing this order promised next to no gain, so its structure is the one to which the parallel start relaxed. The list leaves out further states, from 0.0 up.", "The electrons with a U may settle in several states, and this is the lowest that a search found in this cell."]}}